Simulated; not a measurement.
{"formula": "V3CoRu2", "space_group": "P4/mmm", "property": "Mössbauer parameters", "of": {"nucleus": "99Ru"}, "method": {"name": "r²SCAN", "program": "dft", "known_error": "In our tests its isomer shifts missed 11 measured ones by 0.06 mm/s on average, of a range of 1.9."}, "notes": ["The parameters are for atoms at rest. Velocities are for the γ ray of 89.4 keV. The coupling is eQVzz, for the excited level's tabulated quadrupole moment Q of +231 mb (Stone, IAEA, INDC(NDS)-0833, 2021).", "The hyperfine field rests on the calculated magnetic order, leaves out its orbital and dipolar parts, which can be as large, and isn't given as a value. In our tests on two oxides, with parallel spins, it was 0.9 and 2.9 times the measured one.", "The isomer shift is against Ru metal, from the density at the nucleus by a straight line that is fitted to the measured shifts of 11 sites. Four of those are complex ions, which we calculated in salts of our own choice. We haven't compared this nucleus's calculated couplings with measured ones.", "The gradients are those of the magnetic state, whose order, uneven filling of the orbitals or slight distortion can give a site a gradient or an asymmetry that the structure's symmetry forbids.", "The remaining notes are on the crystal's structure and ground state.", "r²SCAN puts the magnetic metals Cr, Fe and Co too low in energy beside many of their compounds, so one that has been made can seem unstable, most of all where that element is among its competing phases.", "r²SCAN can give a metal moments that are too large, or that the real one lacks, and can choose the wrong order."], "caution": "Some of these results are doubtful; see the notes after them.", "structure": {"cell": {"a": 2.971, "c": 8.81}, "sites": [["V", "1a", 0, 0, 0], ["V", "2g", 0, 0, 0.3449], ["Co", "1d", 0.5, 0.5, 0.5], ["Ru", "2h", 0.5, 0.5, 0.1722]], "relaxed_in": "r²SCAN", "starting_structure": "a calculated one from the Alexandria database"}, "values": {"sites": {"Ru": {"isomer_shift_mm_per_s": 0.11, "quadrupole_coupling_mm_per_s": 0.06, "Vzz_1e21_V_per_m2": 0.75, "asymmetry": 0, "Vzz_axis": "along c (towards a neighbouring Co)", "contact_hyperfine_field_T": null}}}, "ground_state": {"method": "r²SCAN", "program": "dft", "energy_above_hull_meV_per_atom": 30, "magnetic_order": "ferrimagnetic"}, "notes_on_the_results": {"notes": ["At Ru, a coarser mesh of k-points changes the quadrupole coupling by 0.01 mm/s.", "At Ru the calculation gives a contact hyperfine field of −1.3 T, counted as positive along the crystal's net spin moment.", "By Löwdin's projections, Ru's d orbitals hold 7.37 electrons, and dxy + dx²−y² − (dxz + dyz)/2 − dz² is +0.02, with z along the axis of Vzz. These counts move charge from anions to cations, so they compare only between sites with like neighbours, and to about 0.03 electron. A positive imbalance makes Vzz more positive, but uneven p orbitals, which aren't counted, often outweigh it."]}, "run_times": {"this_property": ["r²SCAN single point with electric field gradients, 2 runs (6 atoms, spin-polarised): 23 s (2,250 k-points) and 54 s (5,120 k-points) on 16 vCPUs (AMD EPYC).", "r²SCAN single point (6 atoms, 1,152 k-points, spin-polarised): 47 s on 4 vCPUs (AMD EPYC).", "Together these used 24 vCPU-minutes."]}}